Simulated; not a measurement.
{"formula": "LaMgPd2Al", "space_group": "P4/nmm", "property": "Bader charges", "method": {"name": "r²SCAN, with Bader's analysis of the density", "program": "our DFT code", "known_error": "In our tests on over 100 crystals, our DFT code's and VASP's mean charges of an element differed by 0.01 e in the median, and by about 0.3 e at most, in perchlorates, where our DFT code's match a calculation with all the electrons."}, "notes": ["Sites are numbered by element in the order of the structure's list, and are given only where an element's atoms differ by 0.05 e or more.", "A Bader charge is not an oxidation state: in a salt it's usually smaller, and in an alloy it also counts how the atoms share the space.", "Our own script averages the atoms' charges, and gives any maximum of the density on a bond between two like atoms of a non-metal or metalloid to those atoms.", "Electrons between the atoms, as in an electride, count as an atom's unless the density has a maximum there."], "values": {"mean_charges_e": {"La": 1.53, "Mg": 1.39, "Pd": -2.18, "Al": 1.45}, "charges_of_unlike_sites_e": {"Pd1": -1.77, "Pd2": -2.6}, "mean_basin_volumes_Å3": {"La": 23.2, "Mg": 7.9, "Pd": 31.6, "Al": 9.5}}, "structure": {"origin_choice": 2, "cell": {"a": 4.355, "c": 10.945}, "sites": [["La", "2c", 0.25, 0.25, 0.2656], ["Mg", "2a", 0.75, 0.25, 0], ["Pd", "2b", 0.75, 0.25, 0.5], ["Pd", "2c", 0.25, 0.25, 0.8464], ["Al", "2c", 0.25, 0.25, 0.6132]], "relaxed_in": "r²SCAN", "starting_structure": "a calculated one, made by putting other elements into a structure from the Materials Project or the Crystallography Open Database and relaxing it with the learned potential PET-OMat"}, "ground_state": {"method": "r²SCAN", "program": "our DFT code", "energy_above_hull_meV_per_atom": 18, "magnetic_order": "none"}, "run_times": {"this_property": ["Our DFT code, r²SCAN single point with Bader charges (10 atoms, 432 k-points): 30 s on 4 vCPUs (AMD EPYC)."]}}